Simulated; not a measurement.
{"subject": "Segregation of O as an interstitial to the (10-12) twin boundary of TaN (WC type)", "series": ["Guests as interstitials at the (10-12) twin boundary of TaN (WC type), in which the guest changes", "O as an interstitial at the grain boundaries of TaN (WC type), in which the boundary changes"], "method": "Plane-wave PAW r²SCAN, at a cutoff of 540 eV, with no spin–orbit coupling, zero-point energy or entropy. The periodic cell has 176 sites and one guest for every 0.69 nm² of the boundary, 8.3 Å from its images. Its size is fixed, and its second boundary, whose atoms are held, is 14.3 Å away. The learned potential PET-MAD proposed forms at the boundary from 66 starts. r²SCAN relaxed 5 of those forms, mostly the likeliest to be lowest. The perfect crystal, in a cell of 128 sites, was searched likewise. Throughout, the perfect crystal included, the guest is an added atom. It may prefer another sort of site, which isn't compared here. A guest beside a vacancy wasn't tried, and a large one may lie lower there. Relaxations ran to 0.015 eV/Å, looser than the program's default, on 5 k-points with a Gaussian smearing of 0.25 eV. Each energy is a single point on 29 k-points, at a smearing of 0.15 eV, with a search for lower electronic states, extrapolated to no smearing. In those the program solves a few k-points and interpolates to the rest, which isn't its default, and the search's trials take a coarser mesh. The other cells' meshes are about as dense. The other methods are such single points on r²SCAN's lowest structures, scaled to their own volume of TaN: PBEsol (510 eV, lengths × 0.9954) and RPBE (510 eV, lengths × 1.0098). Neighbours are an element's atoms up to 1.25 times as far as its nearest. A segregation energy is a form's energy less that of the guest's lowest form in the perfect crystal, so a negative one means that the boundary binds it. Whether the guest would dissolve or precipitate isn't tested.", "known_errors": "In our tests on 6 cases in conducting compounds, twice the area moved the lowest segregation energy by 0.03 eV on average (3% of the mean size, and at most 0.05 eV), and the change in the work of separation by 0.02 eV on average (2% of the mean size, and at most 0.03 eV). Harder searches on other potentials found a form over 0.05 eV lower, in the bulk or at the boundary, in 1 of 20 random cases, and on the faces in 1 of 20. The wider cells were of NiAl, RuAl and TiN, the searches were in those, ZrN and TaN, and neither had a silicide or an antisite. An added guest in a conducting compound has many forms. ", "lab_check": "Too few measurements could be compared to pass or fail our segregation energies in conducting compounds. Against the only one, a loosely measured free energy in NiAl, r²SCAN bound the guest too strongly, by 438% of the measured size.", "clean_boundary": {"method": "r²SCAN", "crystal": "WC type", "disorientation_deg": 82.25, "energy_J_m2": 1.331, "excess_volume_A": 0.49, "work_of_separation_J_m2": 5.27, "roomiest_hole_radius_A": 2.19, "roomiest_hole_radius_in_the_bulk_A": 1.84, "repeat_in_coincidence_cells": 1, "found_by": "A search of 13,492 trials on interatomic potentials, ranked by the learned PET-MAD, varied the grains' slide, the boundary's number of atoms and its repeat, at the crystal's composition. r²SCAN relaxed the lowest candidates, and this is the lowest of those that ended soundly, or the simplest that ties with it."}, "in_the_perfect_crystal": [{"form": "interstitial", "r²SCAN": {"nearest_site_of_the_clean_cell_A": 1.7, "guest_to_neighbours_A": {"Ta": [1.86, 1.86, 1.86], "N": [2.35, 2.35, 2.35, 2.35, 2.35, 2.35]}, "guest_Voronoi_volume_A3": 8.2, "largest_move_of_the_host_A": 0.16, "guest_Bader_charge_e": -1.19}}], "at_the_boundary": [{"form": "interstitial, 0.6 Å from the plane", "such_places_per_nm2": 5.82, "r²SCAN": {"nearest_site_of_the_clean_cell_A": 1.86, "guest_to_neighbours_A": {"Ta": [1.97, 2.08, 2.08, 2.15], "N": [2.42, 2.42, 2.54, 2.54, 3.01]}, "guest_Voronoi_volume_A3": 11.2, "largest_move_of_the_host_A": 0.11, "guest_Bader_charge_e": -1.32, "segregation_energy_eV": -3.31}}, {"form": "on a site of N, whose atom it has pushed into a hole, 0.2 Å from the plane", "such_places_per_nm2": 5.82, "r²SCAN": {"site_without_the_guest": {"neighbours": "5 Ta at a mean 2.20 Å and 8 N at a mean 2.90 Å", "Voronoi_volume_A3": 11.2}, "guest_to_neighbours_A": {"Ta": [2.15, 2.25, 2.25, 2.32, 2.32], "N": [2.57, 2.63, 2.68, 2.68, 2.92, 2.92, 2.94, 2.94]}, "guest_Voronoi_volume_A3": 11.4, "largest_move_of_the_host_but_for_the_pushed_atom_A": 0.12, "guest_Bader_charge_e": -1.32, "segregation_energy_eV": -3.06}}, {"form": "on a site of N, whose atom it has pushed into a hole, 1.6 Å from the plane", "such_places_per_nm2": 5.82, "r²SCAN": {"site_without_the_guest": {"neighbours": "5 Ta at a mean 2.12 Å and 6 N at a mean 2.90 Å", "Voronoi_volume_A3": 11.1}, "guest_to_neighbours_A": {"Ta": [2.09, 2.09, 2.16, 2.23, 2.23], "N": [2.44, 2.62, 2.72, 2.93, 2.93, 2.98, 2.98]}, "guest_Voronoi_volume_A3": 10.6, "largest_move_of_the_host_but_for_the_pushed_atom_A": 0.12, "guest_Bader_charge_e": -1.36, "segregation_energy_eV": -2.8}}, {"form": "interstitial, 0.6 Å from the plane", "such_places_per_nm2": 5.82, "r²SCAN": {"nearest_site_of_the_clean_cell_A": 1.95, "guest_to_neighbours_A": {"Ta": [2.05, 2.1, 2.1, 2.5, 2.5], "N": [2.48, 2.56, 2.59, 2.93, 2.93]}, "guest_Voronoi_volume_A3": 11.2, "largest_move_of_the_host_A": 0.13, "guest_Bader_charge_e": -1.38, "segregation_energy_eV": -2.65}}, {"form": "interstitial, 1.1 Å from the plane", "such_places_per_nm2": 5.82, "r²SCAN": {"nearest_site_of_the_clean_cell_A": 1.69, "guest_to_neighbours_A": {"Ta": [1.97, 2.05, 2.07, 2.07], "N": [2.27, 2.74, 2.74]}, "guest_Voronoi_volume_A3": 11.8, "largest_move_of_the_host_A": 0.32, "guest_Bader_charge_e": -1.36, "segregation_energy_eV": -2.38}}], "lowest_form": {"segregation_energy_eV": {"r²SCAN": -3.31, "PBEsol": -3.37, "RPBE": -3.02}, "agreement": "The methods agree on the sign. In r²SCAN, PBEsol and RPBE the boundary binds the guest. They span 0.35 eV, or 10% of the largest."}, "cohesion": {"method": "The cell is parted at the weakest cut that was found for the clean boundary (others may be as weak) by 13 Å of vacuum, with a dipole correction, and relaxed. The change in the work of separation is the guest's energy on the faces less that in its lowest form at the boundary (Rice and Wang's measure), so a positive one strengthens it and a negative one embrittles it. This is ideal brittle parting, with no plasticity, and it matters only as far as the guest gathers there. r²SCAN relaxed 2 of the potential's forms on the faces.", "lab_check": "Too few measurements could be compared to pass or fail our changes to cohesion in conducting compounds. r²SCAN had the right sign for 0 of 2 guests that mechanical tests find to strengthen NiAl's boundaries, or for 2 of 2 with the guest left where the cut finds it. No other compound was checked.", "doubts": ["Some of these results are doubtful; see the notes after them."], "with_the_guest_in_its_lowest_form_on_or_just_under_either_face": {"form": "added, 1.4 Å beyond the outermost plane of a face that ends in Ta", "r²SCAN": {"guest_to_neighbours_A": {"Ta": [1.95, 1.95]}, "largest_move_of_the_host_A": 0.1, "guest_Bader_charge_e": -1.19, "change_in_work_function_eV": 0.3, "segregation_energy_eV": -5.55}, "change_in_work_of_separation_eV_per_guest": {"r²SCAN": -2.24, "PBEsol": -2.46, "RPBE": -2.64}, "at_this_coverage": {"r²SCAN": {"J_m2": -0.52, "percent_of_the_clean_work": -9.9}}, "agreement": "The methods agree on the sign. In r²SCAN, PBEsol and RPBE it lowers the work of separation of the boundary. They span 0.40 eV, or 15% of the largest."}, "with_the_guest_left_where_that_cut_finds_it": {"form": "added, 0.3 Å beyond the outermost plane of a face that ends in Ta", "r²SCAN": {"guest_to_neighbours_A": {"Ta": [2.02, 2.07, 2.07], "N": [2.61, 3.05, 3.05]}, "largest_move_of_the_host_A": 0.04, "guest_Bader_charge_e": -1.23, "change_in_work_function_eV": 0.01, "segregation_energy_eV": -5.36}, "change_in_work_of_separation_eV_per_guest": {"r²SCAN": -2.05, "PBEsol": -2.09, "RPBE": -2.16}, "at_this_coverage": {"r²SCAN": {"J_m2": -0.48, "percent_of_the_clean_work": -9.1}}, "agreement": "The methods agree on the sign. In r²SCAN, PBEsol and RPBE it lowers the work of this parting, which isn't the easiest. They span 0.11 eV, or 5% of the largest."}, "notes_on_the_results": {"doubts": ["In r²SCAN, PBEsol and RPBE, on the faces, the cell without the guest is magnetic, and the guest can change its moments."]}}, "structure": {"about": "The lowest form at the boundary, relaxed in r²SCAN, in Å, from the guest outwards. The boundary is normal to z.", "cell": [[5.873, 5.847, 0.0], [-5.873, 5.847, 0.0], [0.0, 0.0, 28.58]], "atoms": "O 0.00 0.00 0.00; Ta 0.00 1.05 -1.67; Ta 1.52 0.58 1.30; Ta -1.52 0.58 1.31; Ta 0.00 -2.12 -0.34; N -1.49 -1.55 1.11; N 1.49 -1.55 1.11; N 1.49 2.03 -0.36; N -1.49 2.03 -0.36; N 0.00 1.94 2.29; Ta 0.00 -1.72 2.63; Ta -1.47 -1.25 -2.90; Ta 1.47 -1.25 -2.90; Ta 2.94 1.03 -1.57; Ta -2.94 1.03 -1.57; N 0.00 -2.69 -2.31; Ta -2.94 -2.11 -0.33; Ta 2.94 -2.11 -0.33; Ta 0.00 3.72 -0.34; N -1.46 0.94 -3.33; N 1.46 0.94 -3.33; N -1.47 -0.25 3.47; N 1.47 -0.25 3.47; N 0.00 3.16 -2.32; N -1.45 -3.85 -0.34; N 1.45 -3.85 -0.34; N -2.94 1.95 2.29; N 2.94 1.95 2.29; Ta -2.95 -1.70 2.62; Ta 2.95 -1.70 2.62; N 0.00 -3.90 2.29; Ta -1.47 1.91 3.86; Ta 1.47 1.91 3.86; N -2.93 -2.68 -2.31; N 2.93 -2.68 -2.31; Ta -4.41 0.59 1.25; Ta 4.41 0.59 1.25; N -1.46 4.33 1.07; N 1.46 4.33 1.07; N 0.00 -1.29 -4.60; Ta 0.00 2.38 -4.22; Ta 0.00 4.15 2.61; Ta 0.00 -4.85 -1.58; Ta 0.00 -0.30 5.12; N 0.00 -2.48 4.71; Ta -4.40 -1.25 -2.89; Ta 4.40 -1.25 -2.89; Ta 0.00 -3.49 -4.19; N -4.40 0.92 -3.31; N 4.40 0.92 -3.31; N -2.94 -1.29 -4.60; N 2.94 -1.29 -4.60; N -4.41 -0.26 3.48; N 4.41 -0.26 3.48; Ta -1.47 0.15 -5.43; Ta 1.47 0.15 -5.43; Ta -2.94 2.36 -4.19; Ta 2.94 2.36 -4.19; Ta 1.47 -3.94 3.85; Ta -1.47 -3.94 3.85; N 0.00 3.37 4.71; Ta -2.94 -0.30 5.12; Ta 2.94 -0.30 5.12; N -2.94 -2.48 4.71; N 2.94 -2.48 4.71; N -1.47 1.15 5.96; N 1.47 1.15 5.96; N -1.47 2.34 -5.86; N 1.47 2.34 -5.86; N 0.00 4.56 -4.60; N -1.47 -3.51 -5.85; N 1.47 -3.51 -5.85; Ta -4.40 0.15 -5.43; Ta 4.41 0.15 -5.43; Ta 0.00 -2.06 -6.69; Ta -1.47 -2.51 6.37; Ta 1.47 -2.51 6.37; N 0.00 0.12 -7.10; N 0.00 -1.06 7.22; Ta -1.47 3.33 6.37; Ta 1.47 3.33 6.37; N -4.40 1.15 5.96; N 4.41 1.15 5.96; Ta 0.00 5.55 5.12; Ta -2.94 -2.06 -6.69; Ta 2.94 -2.06 -6.69; N -2.94 0.12 -7.10; N 2.94 0.12 -7.10; Ta 0.00 3.79 -6.70; Ta 0.00 1.12 7.62; N -2.94 -1.06 7.22; N 2.94 -1.06 7.22; Ta -1.47 1.57 -7.94; Ta 1.47 1.57 -7.94; Ta -2.94 1.12 7.62; Ta 2.94 1.12 7.62; N 0.00 4.78 7.22; N -1.47 -2.10 -8.35; N 1.47 -2.10 -8.35; N -1.47 2.57 8.46; N 1.47 2.57 8.46; Ta 0.00 -4.73 7.62; Ta -1.47 -1.09 8.89; Ta 1.47 -1.09 8.89; N 0.00 -5.72 -7.10; Ta -1.47 -4.28 -7.94; Ta 1.47 -4.28 -7.94; N -1.47 -3.28 8.46; N 1.47 -3.28 8.46; Ta 0.00 -0.65 -9.19; N -1.47 3.75 -8.36; N 1.47 3.75 -8.36; Ta -2.94 -0.65 -9.19; Ta 2.94 -0.65 -9.19; N 0.00 0.35 9.71; N 0.00 1.53 -9.61; Ta -4.40 -1.09 8.89; Ta 4.41 -1.09 8.89; N -2.94 0.35 9.72; N 2.94 0.35 9.72; N -2.94 1.53 -9.61; N 2.94 1.53 -9.61; Ta 0.00 2.55 10.12; N 0.00 -4.31 -9.61; Ta 0.00 5.20 -9.19; Ta 0.00 -3.30 10.12; Ta -2.94 2.55 10.12; Ta 2.94 2.55 10.12; Ta -1.47 -2.86 -10.46; Ta 1.47 -2.86 -10.46; N -1.47 -0.69 -10.84; N 1.47 -0.69 -10.84; Ta -1.47 2.99 -10.46; Ta 1.47 2.99 -10.46; N 0.00 -5.49 9.72; N -1.47 -1.86 11.00; N 1.47 -1.86 11.00; Ta -1.47 0.31 11.41; Ta 1.47 0.31 11.41; Ta 0.00 0.75 -11.70; N -4.40 -0.69 -10.84; N 4.41 -0.69 -10.84; N -1.47 3.99 11.00; N 1.47 3.99 11.00; Ta -2.94 0.75 -11.70; Ta 2.94 0.75 -11.70; N 0.00 1.75 11.99; Ta -4.40 0.31 11.41; Ta 4.41 0.31 11.41; N 0.00 -2.90 -12.02; N 0.00 2.95 -12.02; N -2.94 1.75 11.99; N 2.94 1.75 11.99; N 0.00 -4.10 11.99; N -2.94 -2.90 -12.02; N 2.94 -2.90 -12.02; Ta 0.00 -5.10 -11.70; Ta 0.00 -1.95 12.73; Ta -2.94 -1.96 12.73; Ta 2.94 -1.96 12.73; Ta -1.47 -1.54 -13.05; Ta 1.47 -1.54 -13.05; Ta 0.00 3.89 12.73; N -1.47 0.56 -13.23; N 1.47 0.56 -13.23; Ta -1.47 4.31 -13.05; Ta 1.47 4.31 -13.05; N -4.40 0.56 -13.23; N 4.41 0.56 -13.23; Ta 0.00 1.16 13.95; Ta -2.94 1.16 13.95; Ta 2.94 1.16 13.95; N -1.47 2.91 13.94; N 1.47 2.91 13.94; N -1.47 -2.93 13.94; N 1.47 -2.94 13.94; Ta 0.00 -4.69 13.95"}, "run_times": ["relaxations with the learned potential PET-MAD, which propose the guest's sites, 4 runs (128 to 176 atoms): 204 to 316 s each on 16 vCPUs (AMD EPYC, Intel Xeon).", "r²SCAN relaxation, 2 runs (128 to 129 atoms): 329 to 391 s each on 8 vCPUs (AMD EPYC, Intel Xeon).", "r²SCAN single point, with a search for lower electronic states, in the DFT code, 3 runs (128 to 176 atoms): 545 to 1,662 s each on 16 vCPUs (AMD EPYC, Intel Xeon).", "PBEsol stresses of the perfect crystal, for its lattice, in the DFT code (2 atoms): 7 s on 16 vCPUs (AMD EPYC).", "PBEsol single point, with a search for lower electronic states, in the DFT code, 2 runs (128 to 129 atoms): 364 to 375 s each on 16 vCPUs (AMD EPYC, Intel Xeon).", "RPBE stresses of the perfect crystal, for its lattice, in the DFT code (2 atoms): 10 s on 16 vCPUs (AMD EPYC).", "RPBE single point, with a search for lower electronic states, in the DFT code, 2 runs (128 to 129 atoms): 362 to 957 s each on 16 vCPUs (AMD EPYC, Intel Xeon).", "r²SCAN relaxation, in which at least one calculation stopped for want of memory, 7 runs: 252 to 462 s each on 8 vCPUs (AMD EPYC, AMD EPYC 9755, Intel Xeon).", "r²SCAN relaxation, 7 runs (176 to 177 atoms): 376 to 1,414 s each on 16 vCPUs (AMD EPYC, Intel Xeon).", "r²SCAN single point, with a search for lower electronic states, in the DFT code, 8 runs (176 to 177 atoms): 66 to 187 s each on one H100.", "PBEsol single point, with a search for lower electronic states, in the DFT code, 5 runs (176 to 177 atoms): 38 to 153 s each on one H100.", "RPBE single point, with a search for lower electronic states, in the DFT code, 5 runs (176 to 177 atoms): 38 to 98 s each on one H100.", "r²SCAN relaxation, 4 runs (176 to 177 atoms): 38 to 59 s each on one H100."]}